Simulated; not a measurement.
{"formula": "SbO2", "space_group": "Pna2_1", "property": "electronic permittivity and Born charges", "method": {"name": "HSE06 perturbation theory, with the ions held, on the structure from r²SCAN", "program": "dft", "known_error": "In our tests of HSE06 on 19 crystals without moments, the electronic permittivity was typically 2% from the measured one, and at worst 35% too low."}, "notes": ["The indices and the reflectance, at normal incidence, hold well below the gap and above the vibrations, and the polarisability is by Clausius and Mossotti's relation. A single permittivity is a mean over directions, and the single index and the reflectance follow from the mean electronic permittivity. The principal indices are listed lowest first, and the birefringence is their spread.", "Tensors have x along a and y in the plane of a and b, and a Born tensor is that of the atom at its site's listed position, with a row for each direction of the field. An element's sites are numbered in the structure's order.", "The structure's stability wasn't tested in HSE06.", "The values leave out spin–orbit coupling.", "The remaining notes are on the crystal's structure and ground state.", "The gap in r²SCAN is typically 20 to 30% too narrow, by our tests."], "structure": {"cell": {"a": 5.458, "b": 4.839, "c": 11.852}, "sites": [["Sb", "4a", 0.0228, 0.0378, 0], ["Sb", "4a", 0.1303, 0.5011, 0.2485], ["O", "4a", 0.0772, 0.8011, 0.8051], ["O", "4a", 0.1502, 0.6658, 0.4064], ["O", "4a", 0.1537, 0.2976, 0.6925], ["O", "4a", 0.1811, 0.34, 0.0942]], "relaxed_in": "r²SCAN", "starting_structure": "a measured one from the Crystallography Open Database"}, "values": {"electronic_permittivity": 4.59, "refractive_index": 2.14, "principal_refractive_indices": [2.067, 2.175, 2.183], "birefringence": 0.117, "reflectance_below_the_gap": 0.132, "electronic_polarisability_Å3_per_formula_unit": 5.09, "electronic_permittivity_tensor": [[4.77, 0, 0], [0, 4.27, 0], [0, 0, 4.73]], "born_charges_e": [{"site": "Sb1", "mean": 4.21, "tensor": [[4.55, -0.12, -0.27], [-0.11, 3.61, 0.21], [-0.51, 0.21, 4.49]]}, {"site": "Sb2", "mean": 5.38, "tensor": [[5.24, 0.39, -0.15], [-0.17, 5.25, -0.08], [-0.02, 0.24, 5.65]]}, {"site": "O1", "mean": -2.31, "tensor": [[-2.27, -0.8, -0.07], [-0.77, -2.36, -0.58], [0.12, -0.44, -2.32]]}, {"site": "O2", "mean": -2.49, "tensor": [[-2.53, 1.17, -0.11], [0.55, -2.03, -0.74], [-0.26, -0.84, -2.9]]}, {"site": "O3", "mean": -2.26, "tensor": [[-2.49, 0.78, 0.14], [0.74, -2.3, -0.13], [0.06, -0.13, -1.98]]}, {"site": "O4", "mean": -2.54, "tensor": [[-2.51, -0.98, 0.28], [-0.5, -2.17, -0.76], [0.34, -0.96, -2.93]]}]}, "measured": ["Measured: refractive index 2 (cervantite, at 589 nm, single value listed).", "Measured: refractive index 2 (cervantite, at 589 nm)."], "ground_state": {"method": "r²SCAN", "program": "dft", "energy_above_hull_meV_per_atom": 0, "magnetic_order": "none"}, "run_times": {"this_property": ["HSE06 single point (24 atoms, 18 k-points): 35 s on 16 vCPUs (AMD EPYC).", "HSE06 DFPT permittivity and Born charges with their ground state (24 atoms, 18 k-points, further k-points of its own for the field's response): 2.2 min on 16 vCPUs (AMD EPYC).", "Together these used 45 vCPU-minutes."]}}